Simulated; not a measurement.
{"formula": "TlTbSe2", "space_group": "R-3m", "property": "Seebeck coefficient against doping and temperature", "of": {"carriers": "holes"}, "method": {"name": "Boltzmann equation at a constant relaxation time, on r²SCAN's bands with spin–orbit coupling and without rVV10", "program": "VASP 6.6.1 and BoltzTraP2 26.3.1", "known_error": "In our only tests with gaps over 1 eV in r²SCAN, on three oxides and TiCoSb, whose gaps reach 2.2 eV, it fell short of all 14 measured coefficients, typically by a third."}, "notes": ["The bands are VASP's, with its own PAW files, since our DFT code can't give spin–orbit coupling with the PAW files that we made to hold 4f in the core. So their gap without the coupling can differ from the ground state's.", "BoltzTraP2 interpolated the bands from 385 k-points that symmetry leaves distinct, and misses further points near the edges by about 1 meV.", "Each mass is that of one parabolic band with as many holes and the same conductivity or Seebeck coefficient.", "The values without an axis are for grains of all orientations side by side.", "While one sign of carrier conducts, the coefficient depends on how the relaxation time changes with energy, and not on its length. The second set of values has scattering in proportion to the density of states, which in doped crystals missed measurements by more, nearly always falling short, and sometimes had the wrong sign.", "The highest power factor is sought among the dopings of 10¹⁷ to 10²¹ per cm³ that give the coefficient the carriers' own sign, and leave the Fermi level within 0.5 eV of the gap.", "Doping only moves the Fermi level in the static crystal's bands, which is crude at 10²¹ per cm³. Phonon drag and polarons are left out, and whether the crystal can be so doped or so heated isn't calculated.", "The remaining notes are on the crystal's structure and ground state.", "Tb is calculated as trivalent, with its 4f electrons held in the core, so their moment and levels are left out. Its PAW file is pslibrary's, regenerated with an added f projector that was set by agreement with VASP.", "The gap in r²SCAN+rVV10 is typically 20 to 30% too narrow, by our tests.", "The ground state's values with spin–orbit coupling are our DFT code's without it, plus the changes that VASP finds in r²SCAN, since our DFT code can't add it with our PAW files that hold 4f electrons in the core."], "caution": "Some of these results are doubtful; see the notes after them.", "structure": {"cell": {"a": 4.147, "c": 23.076}, "sites": [["Tl", "3a", 0, 0, 0], ["Tb", "3b", 0, 0, 0.5], ["Se", "6c", 0, 0, 0.2356]], "relaxed_in": "r²SCAN+rVV10", "starting_structure": "a calculated one from the Materials Project"}, "values": {"net_doping_per_cm3": [1e+18, 1e+19, 1e+20, 1e+21], "seebeck_coefficient_microvolt_per_K": {"300 K": [335, 154, 45, null], "600 K": [428, 237, 88, null], "900 K": [487, 293, 127, null]}, "seebeck_coefficient_with_scattering_by_density_of_states_microvolt_per_K": {"300 K": [282, 110, 19, null], "600 K": [371, 182, 43, null], "900 K": [424, 230, 69, null]}, "seebeck_coefficient_by_axis_microvolt_per_K": {"a": {"300 K": [336, 155, 47, null], "600 K": [432, 241, 93, null], "900 K": [493, 299, 134, null]}, "c": {"300 K": [333, 152, 43, null], "600 K": [425, 234, 84, null], "900 K": [482, 287, 120, null]}}, "conductivity_over_relaxation_time_1e18_per_ohm_m_s": {"300 K": [0.1, 0.98, 8.1, null], "600 K": [0.093, 0.91, 7.8, null], "900 K": [0.086, 0.85, 7.5, null]}, "conductivity_over_relaxation_time_by_axis_1e18_per_ohm_m_s": {"a": {"300 K": [0.068, 0.66, 5.7, null], "600 K": [0.064, 0.63, 5.6, null], "900 K": [0.06, 0.59, 5.4, null]}, "c": {"300 K": [0.17, 1.6, 13, null], "600 K": [0.15, 1.5, 12, null], "900 K": [0.14, 1.3, 12, null]}}, "undoped_seebeck_coefficient_microvolt_per_K": {"900 K": 373}, "undoped_seebeck_coefficient_with_scattering_by_density_of_states_microvolt_per_K": {"900 K": 765}, "undoped_seebeck_coefficient_by_axis_microvolt_per_K": {"a": {"900 K": 116}, "c": {"900 K": 704}}, "undoped_conductivity_over_relaxation_time_1e18_per_ohm_m_s": {"900 K": 0.0018}, "undoped_conductivity_over_relaxation_time_by_axis_1e18_per_ohm_m_s": {"a": {"900 K": 0.0015}, "c": {"900 K": 0.0023}}, "undoped_carriers_of_each_sign_per_cm3": {"900 K": 1.6e+16}, "fermi_level_below_the_valence_band_top_eV": {"300 K": [-0.03, 0.04, 0.23, null], "600 K": [-0.13, 0.0, 0.22, null], "900 K": [-0.25, -0.06, 0.2, null]}, "conductivity_mass_in_electron_masses": {"300 K": [0.28, 0.29, 0.35, null], "600 K": [0.3, 0.31, 0.36, null], "900 K": [0.33, 0.33, 0.38, null]}, "seebeck_mass_in_electron_masses": {"300 K": [0.29, 0.29, 0.33, null], "600 K": [0.3, 0.3, 0.34, null], "900 K": [0.32, 0.32, 0.35, null]}, "highest_power_factor_over_relaxation_time_1e10_W_per_m_K2_s": {"300 K": 2.3, "600 K": 6.5, "900 K": 12}, "doping_at_that_power_factor_per_cm3": {"300 K": 1e+19, "600 K": 4e+19, "900 K": 1e+20}, "seebeck_coefficient_at_that_power_factor_microvolt_per_K": {"300 K": 136, "600 K": 131, "900 K": 127}, "gap_of_these_bands_eV": 1.42}, "ground_state": {"method": "r²SCAN+rVV10", "program": "our DFT code", "energy_above_hull_meV_per_atom": 0, "magnetic_order_without_4f_moments": "none"}, "notes_on_the_results": {"notes": ["The bands have a gap of 1.42 eV, against a gap of 1.48 eV without spin–orbit coupling. The 4f electrons of Tb are held in the core. That leaves out their moments, which would scatter the carriers, and their levels, which may lie in the gap and trap them.", "Within 0.3 eV of their top, the valence bands have maxima at the zone-boundary point k = (0, 0, 1.5) (one valley). Here k is in the reciprocal axes of the conventional cell. Valleys with a barrier of under 15 meV between them count as one.", "The undoped values hang on the gap, and the coefficient above all on the assumption that electrons and holes have the same relaxation time. At 900 K they hold only for a perfect crystal, since a real one's defects can outnumber so few carriers. At 900 K the coefficient can be tens of μV/K off, since the sums count no state over 18 kT from the Fermi level. At 300 and 600 K the gap is too wide for the sums to give them.", "A null Seebeck coefficient at one doping is where the Fermi level would lie over 0.5 eV beyond the gap, which wasn't calculated."]}, "run_times": {"this_property": ["VASP, r²SCAN single point, 2 runs (4 atoms): 27 s (49 k-points, light settings) and 51 s (196 k-points) on 4 vCPUs (AMD EPYC).", "VASP, r²SCAN single point with band energies (4 atoms, 100 k-points, bands at 95 k-points): 81 s on 4 vCPUs (Intel Xeon).", "VASP, r²SCAN+SOC single point with band energies, 3 runs (4 atoms, 100 k-points): from 3.4 min (bands at 48 k-points) to 8.9 min (bands at 207 k-points) on 16 vCPUs, summing to 19 min.", "BoltzTraP2, band interpolation and Boltzmann transport (4 atoms, 5 bands, 385 irreducible k-points): 5 s on 4 vCPUs (AMD EPYC).", "BoltzTraP2, band interpolation and search for valleys (4 atoms, 5 bands, 385 irreducible k-points): 4 s on 4 vCPUs (AMD EPYC).", "Together these used 5.3 vCPU-hours."]}}